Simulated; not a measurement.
{"formula": "C15H12Ag2N4O6S", "space_group": "P-1", "property": "effective masses", "method": {"name": "r²SCAN+rVV10 without spin–orbit coupling or phonons, as the bare bands' conductivity masses, averaged over each edge's carriers at 300 K", "program": "The DFT code and BoltzTraP2 26.3.1"}, "notes": ["A carrier's mass is the harmonic mean over directions.", "The distance to the next band is the least at one k-point, among the states within 0.1 eV of the edge.", "Values are capped at 50 mₑ. A heavier mass is only rough, and the interpolation's noise can make it far too light.", "Coordinates of k are in the reciprocal axes of the conventional cell.", "The remaining notes are on the crystal's structure and ground state.", "r²SCAN+rVV10 puts Cu's and Ag's filled d levels too high, so such a compound's gap is typically 0.6 to 1.1 eV too narrow, and can close."], "caution": "Some of these results are doubtful; see the notes after them.", "structure": {"cell": {"a": 8.306, "b": 10.251, "c": 10.744, "alpha": 105.5, "beta": 102.71, "gamma": 97.89}, "sites": [["Ag", "2i", 0.0843, 0.4188, 0.0813], ["Ag", "2i", 0.223, 0.9606, 0.0517], ["C", "2i", 0.1412, 0.1532, 0.6967], ["C", "2i", 0.1444, 0.2188, 0.8302], ["C", "2i", 0.1639, 0.6205, 0.3844], ["C", "2i", 0.2088, 0.2305, 0.6274], ["C", "2i", 0.2209, 0.7339, 0.2367], ["C", "2i", 0.2249, 0.7413, 0.4917], ["C", "2i", 0.2898, 0.8583, 0.3379], ["C", "2i", 0.2916, 0.8612, 0.4682], ["C", "2i", 0.2808, 0.4304, 0.8293], ["C", "2i", 0.2841, 0.3716, 0.6935], ["C", "2i", 0.3659, 0.4526, 0.6288], ["C", "2i", 0.3656, 0.5706, 0.8977], ["C", "2i", 0.3794, 0.6379, 0.0416], ["C", "2i", 0.4482, 0.6444, 0.8315], ["C", "2i", 0.448, 0.5868, 0.6974], ["O", "2i", 0.1079, 0.3128, 0.2821], ["O", "2i", 0.1256, 0.1638, 0.1022], ["O", "2i", 0.1477, 0.1087, 0.2865], ["O", "2i", 0.2407, 0.87, 0.8035], ["O", "2i", 0.3977, 0.0685, 0.9302], ["O", "2i", 0.483, 0.9401, 0.7713], ["N", "2i", 0.1266, 0.1954, 0.2265], ["N", "2i", 0.1624, 0.6159, 0.2583], ["N", "2i", 0.2072, 0.3517, 0.8947], ["N", "2i", 0.3734, 0.9592, 0.834], ["H", "2i", 0.0841, 0.044, 0.6526], ["H", "2i", 0.0914, 0.1582, 0.8859], ["H", "2i", 0.1142, 0.5236, 0.3981], ["H", "2i", 0.2065, 0.1865, 0.5229], ["H", "2i", 0.2206, 0.7416, 0.5918], ["H", "2i", 0.3384, 0.9494, 0.3142], ["H", "2i", 0.3441, 0.956, 0.5507], ["H", "2i", 0.3619, 0.4054, 0.5246], ["H", "2i", 0.3752, 0.5636, 0.0975], ["H", "2i", 0.492, 0.72, 0.0875], ["H", "2i", 0.5122, 0.6504, 0.6498], ["H", "2i", 0.5167, 0.7492, 0.8854], ["S", "2i", 0.2024, 0.7246, 0.0658]], "relaxed_in": "r²SCAN+rVV10", "starting_structure": "a measured one from the Crystallography Open Database"}, "values": {"electron_mass_mₑ": 7.1, "electron_masses_by_direction_mₑ": {"at 7° from a": 2.9, "at 7° from the normal to the ab plane": 16, "at 7° from b": 47}, "electron_mass_within_layers_mₑ": 5.6, "electron_density_of_states_mass_mₑ": 8.0, "effective_density_of_conduction_states_at_300_K_per_cm3": 5.7e+20, "conduction_bottom_at": "zone-boundary point k = (0, 0.5, 0)", "distance_to_the_next_conduction_band_eV": 0.16, "hole_mass_mₑ": 8.6, "hole_masses_by_direction_mₑ": {"along [110]": 3.0, "at 13° from [1−10]": "over 50", "at 6° from the normal to the ab plane": "over 50"}, "hole_mass_within_layers_mₑ": 5.8, "hole_density_of_states_mass_mₑ": 9.4, "effective_density_of_valence_states_at_300_K_per_cm3": 7.3e+20, "valence_top_at": "zone-boundary point k = (0.5, −0.5, 0)", "distance_to_the_next_valence_band_eV": 0.09}, "ground_state": {"method": "r²SCAN+rVV10", "program": "dft", "energy_above_hull_meV_per_atom": 445, "magnetic_order": "none"}, "notes_on_the_results": {"notes": ["Holes, whose edge lies at the zone-boundary point k = (0.5, −0.5, 0): 2.99 mₑ along [110], 130 at 13° from [1−10] and 180 at 6° from the normal to the ab plane, with a harmonic mean of 8.63. Within the layers the mass runs from 2.99 mₑ along [110] to 130 at 11° from [1−10], with a harmonic mean of 5.85, or 5.64 with the heavier counted as 50. Their density-of-states mass, with all bands and valleys, is 9.42 mₑ. At the edge's own wavevector, the next band lies 0.26 eV lower. Among the states within 0.1 eV of the edge, that vertical distance falls to about 0.09 eV.", "The remaining notes are on the crystal's structure and ground state.", "Its volume ends 6% smaller than in the measured structure from which it began. The calculation leaves out thermal and zero-point expansion."], "on_the_method": {"known_error": "We have no test on bands as narrow as its electrons' and holes', whose masses depend strongly on the functional, and whose real carriers often hop as small polarons."}}, "run_times": {"this_property": ["r²SCAN+rVV10 single point with band energies, 5 runs (80 atoms, 12 k-points): from 13 s (bands at 1 k-point) to 2.1 min (bands at 320 k-points) on 16 vCPUs (AMD EPYC), summing to 6.2 min.", "BoltzTraP2, band interpolation and Boltzmann transport (80 atoms, 7 bands, 292 irreducible k-points): 3 s on 4 vCPUs (AMD EPYC).", "Together these used 99 vCPU-minutes."]}}